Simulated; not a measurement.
{"formula": "Zr2Co3Si4", "space_group": "Cmce", "property": "Bader charges", "method": {"name": "r²SCAN, with Bader's analysis of the density", "program": "our DFT code", "known_error": "In our tests on over 100 crystals, our DFT code's and VASP's mean charges of an element differed by 0.01 e in the median, and by about 0.3 e at most, in perchlorates, where our DFT code's match a calculation with all the electrons."}, "notes": ["Sites are numbered by element in the order of the structure's list, and are given only where an element's atoms differ by 0.05 e or more.", "A Bader charge is not an oxidation state: in a salt it's usually smaller, and in an alloy it also counts how the atoms share the space.", "Our own script averages the atoms' charges, and gives any maximum of the density on a bond between two like atoms of a non-metal or metalloid to those atoms.", "Electrons between the atoms, as in an electride, count as an atom's unless the density has a maximum there.", "The remaining notes are on the crystal's structure and ground state.", "r²SCAN puts the magnetic metals Cr, Fe and Co too low in energy beside many of their compounds, so one that has been made can seem unstable, most of all where that element is among its competing phases."], "structure": {"cell": {"a": 5.179, "b": 13.657, "c": 6.763}, "sites": [["Zr", "8f", 0, 0.1059, 0.4007], ["Co", "4a", 0, 0, 0], ["Co", "8e", 0.25, 0.2695, 0.25], ["Si", "8e", 0.25, 0.4374, 0.25], ["Si", "8f", 0, 0.1807, 0.0189]], "relaxed_in": "r²SCAN", "starting_structure": "a calculated one from the Alexandria database"}, "values": {"mean_charges_e": {"Zr": 1.56, "Co": -0.74, "Si": -0.23}, "charges_of_unlike_sites_e": {"Co1": -0.85, "Co2": -0.68, "Si1": -0.33, "Si2": -0.13}, "mean_basin_volumes_Å3": {"Zr": 12.9, "Co": 12.9, "Si": 13.8}}, "ground_state": {"method": "r²SCAN", "program": "our DFT code", "energy_above_hull_meV_per_atom": 21, "magnetic_order": "none"}, "run_times": {"this_property": ["Our DFT code, r²SCAN single point with Bader charges (18 atoms, 360 k-points): 23 s on 16 vCPUs (AMD EPYC)."]}}